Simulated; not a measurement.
{"material": "amorphous Al₆₁Ti₂₉La₁₀ oxide", "nominal_atomic_percent": {"Al": 23.06, "La": 3.78, "O": 62.19, "Ti": 10.96}, "how_its_cells_were_made": "The learned potential PET-MAD-S 1.6 cooled 6 melts of about 100 atoms (starting temperature 3200 to 3800 K) at 70 to 84 K/ps, with its pressure corrected to DFT's, to 45% of their starting temperature, and then to 300 K in a few ps. VASP, in r²SCAN+rVV10 without spin, then relaxed each glass's atoms and volume at 0 K. Springs kept the hot anions from pairing. So fast a quench leaves more disorder than a real glass has, and the composition may really crystallise or unmix.", "cell": "Number 3 of 6. One cell's values scatter about the glass's.", "atoms_in_the_cell": {"Al": 23, "La": 3, "O": 61, "Ti": 11}, "structure": {"method": "A learned potential's quench, last relaxed in r²SCAN+rVV10 by our DFT code.", "cubic_cell_side_angstrom": 10.285, "positions_angstrom": {"Al": [[1.36, 2.38, 1.33], [3.62, 1.57, 6.41], [2.17, 1.23, 9.07], [4.87, 8.97, 5.08], [9.33, 4.78, 1.41], [2.68, 6.18, 4.85], [7.2, 3.43, 4.58], [7.21, 3.26, 10.08], [4.98, 10.04, 7.91], [6.29, 4.56, 2.39], [4.06, 3.01, 1.01], [4.04, 6.23, 1.96], [8.87, 7.28, 7.06], [6.86, 1.6, 6.56], [5.51, 6.34, 4.77], [8.97, 7.37, 1.77], [9.39, 8.75, 4.69], [0.91, 2.38, 6.53], [9.34, 1.49, 9.21], [0.27, 9.66, 0.04], [2.51, 4.71, 7.59], [5.41, 1.49, 3.64], [7.97, 9.74, 7.81]], "La": [[8.72, 1.55, 2.51], [2.12, 8.5, 6.99], [6.3, 6.76, 9.38]], "O": [[3.85, 1.98, 4.56], [6.41, 2.87, 2.93], [1.9, 7.22, 9.64], [4.75, 4.64, 1.52], [1.89, 1.05, 2.44], [8.25, 1.35, 7.67], [2.48, 9.42, 3.83], [2.54, 3.17, 6.61], [0.18, 7.57, 7.82], [5.53, 2.56, 0.02], [3.91, 4.91, 4.45], [7.81, 1.63, 0.31], [2.47, 8.85, 1.48], [2.63, 2.36, 0.07], [0.18, 1.12, 0.51], [6.24, 10.15, 9.26], [1.73, 0.71, 6.12], [6.87, 1.57, 4.77], [4.22, 8.48, 8.44], [2.31, 6.14, 6.59], [9.23, 9.9, 9.19], [0.66, 7.87, 4.51], [8.87, 5.76, 8.11], [9.0, 6.29, 5.56], [7.56, 7.99, 8.09], [3.64, 0.99, 8.18], [6.36, 8.05, 4.75], [6.44, 10.15, 6.84], [10.03, 3.73, 6.42], [7.27, 7.55, 1.24], [3.91, 7.48, 5.13], [7.33, 3.52, 6.37], [8.94, 3.3, 9.3], [5.23, 2.39, 6.81], [4.09, 10.02, 6.21], [1.82, 9.79, 9.42], [4.43, 9.81, 0.68], [4.52, 1.55, 2.03], [8.41, 8.3, 3.29], [6.73, 4.38, 8.75], [5.7, 5.76, 6.49], [1.09, 2.46, 4.53], [0.01, 8.55, 1.47], [8.94, 8.99, 6.32], [2.65, 3.47, 2.29], [7.58, 4.45, 1.15], [4.99, 9.91, 3.57], [10.25, 3.37, 1.65], [9.59, 6.2, 0.38], [4.07, 4.65, 8.37], [1.19, 4.73, 8.73], [5.34, 6.89, 2.9], [6.61, 5.06, 4.06], [1.36, 4.98, 4.45], [0.68, 1.78, 8.24], [6.9, 10.23, 2.05], [4.31, 7.03, 0.44], [8.85, 3.55, 3.98], [9.47, 5.91, 2.8], [2.54, 6.62, 2.87], [9.94, 0.08, 4.06]], "Ti": [[5.5, 4.22, 7.37], [0.4, 6.26, 9.12], [3.47, 10.23, 2.29], [9.79, 5.06, 4.54], [8.69, 4.05, 7.63], [6.01, 0.72, 0.51], [3.27, 8.37, 10.05], [1.45, 8.08, 2.83], [1.36, 0.65, 4.28], [2.69, 3.52, 4.09], [6.6, 8.45, 2.83]]}}, "density": {"method": "The volume that VASP's r²SCAN+rVV10 gave after the learned potential's quench.", "known_error": "It was 4% from the measured density (root mean square) in 45 oxide glasses and dense films.", "g_per_cm3": 3.88}, "thermal_conductivity": {"method": "Calculated by the harmonic theory of Allen and Feldman, in r²SCAN+rVV10 without spin, by our plane-wave PAW DFT code. That relaxed the cell's atoms again at its volume, to 0.003 eV/Å, and found its force constants by perturbation theory, at 500 eV and Γ. They were interpolated to 4×4×4 wavevectors, with the long-ranged forces of the Born charges. A mode's diffusivity sums its couplings to the others by the heat flux, and we gave that sum's delta function a Gaussian's standard deviation of 1.4 meV, which is four spacings of the lower half of the modes. The modes have Bose–Einstein statistics, and the structure is frozen at every temperature. Anharmonicity, the long free paths of sound waves, any electrons' heat and a film's interfaces are left out.", "known_error": "It usually reads low, and it failed its check on films. For about 55 bulk oxide glasses at room temperature, it gave a median 0.8 of the measured value, and 0.65 to 1.1 for eight in ten. About a quarter of those were measured as diffusivities, which we multiplied by our own heat capacities. For 19 oxide and nitride films the median was 0.8 too, but that range was 0.5 to 1.6, and it predicted the changes between one laboratory's films no better than assuming none. In–Zn and In–Ga–Zn oxides read 0.45 to 0.75, and no oxide of Hf or Zr could be checked. Other temperatures are nearly unchecked, and the cold values can be much lower still, as Si₃N₄'s was at 100 K.", "at_300_k_w_per_m_k": 1.28, "along_x_y_and_z_at_300_k_w_per_m_k": [1.28, 1.31, 1.24], "by_temperature_w_per_m_k": {"100 K": 0.51, "150 K": 0.79, "200 K": 1.01, "250 K": 1.16, "300 K": 1.28, "400 K": 1.43, "500 K": 1.51, "600 K": 1.56}}, "dielectric_response": {"method": "Perturbation theory in r²SCAN+rVV10 by our DFT code, on a shifted 2×2×2 mesh, with the ions' part from the harmonic modes at Γ. One soft mode can dominate that part in a cell.", "known_error": "These weren't themselves checked against measurements. In 356 oxide cells both constants were a median 2% above those of a method in VASP, whose static constant erred by about 25% against measured oxides. That one was 1.6 to 1.8 times too high for five of nine films with much La or Zr, and only 0.4 to 0.6 of the four highest measured constants, those of Nb₂O₅, SrTa₂O₆, LaLuO₃ and a bismuth borate.", "electronic_dielectric_constant": 3.76, "static_dielectric_constant": 16.5, "mean_born_charges_e": {"Al": 3.01, "La": 4.19, "O": -2.13, "Ti": 4.37}}, "run_times": ["r²SCAN+rVV10 relaxation, perturbation theory with a field and Allen–Feldman sums in our DFT code (98 atoms): 373 s on 16 vCPUs (AMD EPYC)."]}